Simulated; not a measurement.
{"defect": "interstitial H", "place": "1.7 Å into the amorphous HfO₂ from interface 2, the lower (110) face of GaAs under HfO₂", "stack": "HfO₂ on GaAs(110)", "series": ["interstitial H in a stack of HfO₂ on GaAs(110), by its depth at interface 2, the lower (110) face of GaAs under HfO₂"], "model": "The clean cell has 217 atoms and is 11.3 × 12.0 Å in the plane. It repeats 16 Å of GaAs and 11 Å of amorphous HfO₂, with no vacuum. The cell is a periodic stack of 16 Å of GaAs(110), at its own r²SCAN lattice in the plane, and 11 Å of amorphous HfO₂, of about 9.7 g/cm³. The channel's two faces have 10 As–Hf, 10 Ga–O, 2 Ga–H and 2 As–H bonds. The film has just enough oxygen to close every shell. The learned potentials NEP89 and PET-MAD melted the film and cooled it over about 160 ps, with restraints that kept the faces' chosen bonds, the layers and a small dipole, and kept it from crystallising. It was chosen from several such quenches for a clean gap and a weak field in the channel, in r²SCAN. r²SCAN made and undid 12 defects in it, to let it settle, and relaxed its atoms and its period. A real interface has many local structures, and this is only one model. Its faces' As was allowed to bond to the film's metal but not to O, which sets a large dipole. One As atom there is threefold. In HSE06 the film's bands, and probably its defects' levels with them, lie 1.1 eV lower against the channel than on a cation-terminated (001) face, and the barrier for electrons is 1.0 eV in place of 2.1.", "method": "Plane-wave PAW DFT in our DFT code, with waves that fade out about a cutoff of 510 eV and end at 561, the one k-point (¼, ¼, ¼) and 0.01 eV of Gaussian smearing. The meta-GGA r²SCAN and the screened hybrid HSE06 each relaxed all the atoms, at a fixed lattice. The learned potential PET-MAD, which knows no charge, relaxed 74 starts near this site and proposed 30 forms. Rough neutral single points, and then the relaxed states' orbitals, suggested which charges could be stable with the Fermi level between about -1.6 and 2.4 eV on HSE06's scale below. No charge past ±4 was tried, nor past ±2 in a cell that differs from the clean one only by an O atom or an added H. r²SCAN relaxed the likeliest forms, and some that were built by rule, with the charge +1, 0 or −1. In each charge that it held, it also relaxed any new form among the lowest two that another learned potential found from those forms and 32 or more distortions. That search had two rounds, whose starts and forms are counted together, repeats included. The second had more and other distortions, and handed up to twice as many forms to r²SCAN. HSE06 relaxed the lowest of them and further starts, with the charge +1, 0 or −1. Each charge's lowest state was then solved again, in every functional, with a free spin and a search for lower electronic states. A charge counts only if it stays at the defect. Its periodic images are removed by this study's own solution of Komsa and Pasquarello's model, with a Gaussian charge and a fitted dipole between layers of calculated permittivity, lined up at the far atoms. As a check, HSE06 relaxed each state again in a cell of twice the area, without that search. A layer's band edges are calculated apart, in the same functional on a k-mesh, and lined up by the potential at its inner atoms. They are the bulk material's, and lack a thin layer's confinement, though a monolayer's are those of the lone sheet. A crystal's have r²SCAN's shift from spin–orbit coupling, which nothing else has, and a glass's lie in the tails of its bands. No energy has vibrations or temperature.", "known_errors": "Against 10 measured levels of dangling bonds at Si and SiC under SiO₂, HSE06 was 0.58 eV off on average (28% of the gap). That failed our check, as it did no better between like cases than predicting no change. On Si its +1/0 levels were on average 0.31 eV too low (28%), and its 0/−1 levels 0.13 eV too high (12%). On SiC those of a C adatom over a second-layer C, which may not be the measured centre, were 2.01 eV too high (62%). Against 46 measured levels of main-group defects in bulk crystals, placed in the middle of such stacks' channels, HSE06 gave a value for 43, and was 0.13 eV off on average (7% of the gap). That missed our marks, but beat predicting no change between like cases. Against 24 measured levels of transition metals placed likewise, HSE06 was 0.18 eV off on average (13% of the gap). That passed our check. Against 9 measured levels in insulators, which are less surely assigned, HSE06 gave a value for 7, and was 0.54 eV off on average (8% of the insulator's calculated gap), mostly too low. That missed our marks, but beat predicting no change between like cases. Against 36 measured valence offsets at insulators, HSE06 was 0.73 eV off on average (36% of their size), mostly too low. That missed our marks, but beat predicting no change between like cases. HSE06's isotropic hyperfine couplings were a median of 22% from 9 measured ones. That missed our marks, but beat predicting no change between like cases. This stack's HSE06 barrier for holes from GaAs into amorphous HfO₂, as a mean over its interfaces, is 0.92 eV (38%) over the median of 3 laboratories' measurements, which span 0.8 eV. This stack's HSE06 barrier for electrons from the valence edge of GaAs into amorphous HfO₂, as a mean over its interfaces, is 1.04 eV (32%) under one laboratory's measurement. A 4×4 k-mesh moved r²SCAN's formation energies of seven defects by up to 0.03 eV (about 1%) in a stack on Si that is 12 Å wide, and a Si vacancy's by 0.18 eV (about 5%) in one of 11 Å. The search for forms had one round unless the method says two, and it can miss a lower one, above all in a glass. After one round, a harder search put some charge over 0.1 eV lower in r²SCAN in 18 of 70 random defects, by 0.55 eV on average (19% of those formation energies) and up to 1.3. After two, a third round did so in 8 of 50 others, by 0.47 eV on average (23% of those formation energies) and up to 1.0. A state with fewer than two unpaired electrons had our DFT code's light search for lower electronic states, and its standard one lowered none of 180 such states. In 139 defects, VASP's r²SCAN levels on the same structures differed by 0.02 eV on average (0.8% of the first layer's HSE06 gap).", "notes": ["In HSE06's charge 0 the H is no atom or hydride, but still a proton on an anion, and each electron beyond charge +1 lies on the stack's own atoms beside it.", "The defect may have further levels in its own layer's wider gap, since a charge whose orbital lies in the bands of GaAs can't be kept on it here.", "In charge −1 it lies 0.4 Å into the GaAs from interface 2, the lower (110) face of GaAs under HfO₂.", "At a level outside the gap of GaAs, one of the two charges would in time give its carrier to those bands. It stays at the defect here, since this thin cell's gap is wider or its own atoms hold it."], "conventions": "Edges, levels and orbitals count from each functional's own valence edge of GaAs, where that layer comes nearest to the defect. A formation energy has the Fermi level there, and exchanges atoms with H₂ molecules. Atoms keep their numbers in the clean stack. The near atoms' places count from the defect's centre, with z across the layers. Each is at its periodic image nearest that, so a bond may cross the cell's edge. An IAO charge is an atom's charge in our DFT code's intrinsic atomic orbitals. A distortion includes any shift of whole layers against each other, which so small a cell can exaggerate.", "band_edges_eV": {"HSE06": {"GaAs": {"valence": 0.0, "conduction": 1.25}, "amorphous HfO₂": {"valence": -3.12, "conduction": 2.43}}, "HISS": {"GaAs": {"valence": 0.0, "conduction": 1.62}, "amorphous HfO₂": {"valence": -3.55, "conduction": 2.81}}, "TASK": {"GaAs": {"valence": 0.0, "conduction": 1.56}, "amorphous HfO₂": {"valence": -2.76, "conduction": 2.56}}, "r²SCAN": {"GaAs": {"valence": 0.0, "conduction": 0.85}, "amorphous HfO₂": {"valence": -2.59, "conduction": 1.86}}, "G₀W₀ from HSE06, in the bulk crystal, on HSE06's scale, with no like correction to the defect's levels": {"known_error": "G₀W₀'s edges aren't shown to be better than the hybrids'. It has no vertex terms or vibrations, its gap of Si is 1.41 eV, or 26% over the 1.12 measured at room temperature, and a start from r²SCAN made seven crystals' gaps 6 to 15% narrower.", "GaAs": {"valence": -0.58, "conduction": 0.91}}}, "lowest held charges as the Fermi level rises through the gap of GaAs": {"HSE06": ["+1", "−1"], "HISS": ["+1", "−1"], "TASK": ["+1", "−1"], "r²SCAN": ["+1", "−1"]}, "charge_transition_levels": [{"charges": "+1/0", "eV": {"HSE06": 1.56, "HISS": 1.75, "TASK": 1.65, "r²SCAN": 1.27}, "against GaAs": {"over the conduction edge": ["HSE06", "HISS", "TASK", "r²SCAN"]}, "in_HSE06": {"both_charges_can_be_the_lowest": false, "mass_weighted_distortion_angstrom_root_u": 5.5, "that without the shift of the whole GaAs against the rest": 4.9, "from the edges of GaAs, eV": {"over_valence": 1.56, "under_conduction": -0.31}, "from the edges of amorphous HfO₂, eV": {"over_valence": 4.68, "under_conduction": 0.87}, "at the fixed atoms of charge 0": {"vertical_level_eV": 0.92, "relaxation_energy_eV": 0.65}, "eV in a cell of twice the area": 1.55}}, {"charges": "+1/−1", "eV": {"HSE06": 0.89, "HISS": 1.09, "TASK": 0.68, "r²SCAN": 0.59}, "against GaAs": {"in the gap": ["HSE06", "HISS", "TASK", "r²SCAN"]}, "in_HSE06": {"both_charges_can_be_the_lowest": true, "mass_weighted_distortion_angstrom_root_u": 8.6, "that without the shift of the whole GaAs against the rest": 7.5, "note": "The two charges differ in their bonds, so the distortion and any relaxation energy include that rebonding, which may have a barrier.", "from the edges of GaAs, eV": {"over_valence": 0.89, "under_conduction": 0.36}, "from the edges of amorphous HfO₂, eV": {"over_valence": 4.01, "under_conduction": 1.54}, "eV in a cell of twice the area": 0.9}}, {"charges": "0/−1", "eV": {"HSE06": 0.22, "HISS": 0.42, "TASK": -0.29, "r²SCAN": -0.1}, "against GaAs": {"in the gap": ["HSE06", "HISS"], "under the valence edge": ["TASK", "r²SCAN"]}, "in_HSE06": {"both_charges_can_be_the_lowest": false, "mass_weighted_distortion_angstrom_root_u": 7.1, "that without the shift of the whole GaAs against the rest": 6.4, "note": "The two charges differ in their bonds, so the distortion and any relaxation energy include that rebonding, which may have a barrier.", "from the edges of GaAs, eV": {"over_valence": 0.22, "under_conduction": 1.03}, "from the edges of amorphous HfO₂, eV": {"over_valence": 3.34, "under_conduction": 2.21}, "eV in a cell of twice the area": 0.24}}], "U = E(q+1) + E(q−1) − 2E(q), in eV, by q": {"0": {"HSE06": -1.34, "HISS": -1.34, "TASK": -1.94, "r²SCAN": -1.37}}, "charge_states": [{"charge": "+1", "formation_energy_eV": {"HSE06": -0.58, "HISS": -0.81, "r²SCAN": -0.28}, "in_HSE06": {"net_spin_moment_mu_B": 0, "atoms": [{"atom": "H218", "bonds_angstrom": {"O107": 0.993}, "iao_charge": 0.38}, {"atom": "Ga8", "bonds_angstrom": {"As9": 2.419, "As7": 2.47, "As20": 2.501}, "bond_angles_degrees": [114.3, 116.2, 120.7], "iao_charge": 0.26, "iao_charge_in_the_clean_stack": 0.33}, {"atom": "O107", "bonds_angstrom": {"H218": 0.993, "Hf187": 2.116, "Hf149": 2.276}, "bond_angles_degrees": [99.5, 104.0, 109.5], "iao_charge": -0.75, "iao_charge_in_the_clean_stack": -0.75}], "new_bonds_angstrom": {"O107–H218": 0.99}, "broken_bonds_angstrom": {"Ga8–O107": 2.54}, "largest_move_of_a_host_atom_angstrom": {"within 5 Å": 0.4, "beyond": 0.09}, "included_correction_for_periodic_images_eV": 0.05, "near_atoms_angstrom": {"H218": [0.02, 0.04, 0.17], "O107": [-0.65, 0.74, 0.38], "O180": [1.06, -1.01, -0.61], "O186": [-1.7, -1.35, -1.26], "O197": [-0.3, 0.48, -2.45], "Hf149": [-2.08, 0.68, -1.39], "O215": [1.89, 1.75, -0.35], "Hf187": [0.21, 2.65, 0.08], "Hf117": [0.05, -1.6, -2.45], "Hf205": [2.68, -0.09, -1.52], "Ga8": [-1.45, 0.27, 2.75], "Hf127": [1.68, -2.86, 0.14], "O146": [-1.77, 2.76, -0.78], "O144": [0.42, -3.35, -1.46], "O132": [-3.68, 1.02, -0.27], "O193": [1.89, -1.21, -3.16], "As9": [-2.56, -1.83, 2.29], "As7": [-2.65, 2.42, 2.52], "As20": [0.26, 0.24, 4.58]}}, "change of HSE06's formation energy in a cell of twice the area, eV": 0.01, "higher_forms_without_the_electronic_search": {"HSE06": [{"eV_higher": 0.17, "net_spin_moment_mu_B": 0, "new_bonds_angstrom": {"O180–H218": 1.01}}], "r²SCAN": [{"eV_higher": 0.14, "net_spin_moment_mu_B": 0, "new_bonds_angstrom": {"O180–H218": 1.02}}, {"eV_higher": 0.25, "net_spin_moment_mu_B": 0, "new_bonds_angstrom": {"O215–H218": 0.97}, "broken_bonds_angstrom": {"Hf205–O215": 3.19}}]}}, {"charge": "0", "formation_energy_eV": {"HSE06": 0.98, "HISS": 0.95, "r²SCAN": 0.99}, "in_HSE06": {"net_spin_moment_mu_B": 1, "atoms": [{"atom": "H218", "bonds_angstrom": {"O107": 0.995}, "iao_charge": 0.38}, {"atom": "Ga8", "bonds_angstrom": {"As20": 2.49, "As9": 2.493, "As7": 2.556}, "bond_angles_degrees": [108.0, 112.3, 115.6], "iao_charge": -0.03, "iao_charge_in_the_clean_stack": 0.33}, {"atom": "O107", "bonds_angstrom": {"H218": 0.995, "Hf187": 2.068, "Hf149": 2.119}, "bond_angles_degrees": [106.8, 110.8, 112.3], "iao_charge": -0.71, "iao_charge_in_the_clean_stack": -0.75}], "new_bonds_angstrom": {"O107–H218": 0.99}, "broken_bonds_angstrom": {"Ga8–O107": 2.61}, "largest_move_of_a_host_atom_angstrom": {"within 5 Å": 0.47, "beyond": 0.19}, "hirshfeld_spins": {"Ga8": 0.34, "As20": 0.09, "Hf187": 0.09, "As7": 0.07}, "hyperfine_couplings_MHz": [{"atom": "Ga8", "isotope": "Ga-69", "isotropic": 1779.9, "principal_values": [1706.4, 1713.8, 1919.4]}, {"atom": "As20", "isotope": "As-75", "isotropic": 234.9, "principal_values": [208.7, 214.4, 281.5]}, {"atom": "As7", "isotope": "As-75", "isotropic": 125.5, "principal_values": [107.9, 110.1, 158.3]}, {"atom": "O107", "isotope": "O-17", "isotropic": -55.7, "principal_values": [-68.2, -49.5, -49.4]}], "localised_orbitals": [{"eV": 0.99, "spin": "up", "filling": 1.0, "share_on_the_near_atoms": 0.5, "largest_shares": {"Ga8": 0.31, "As20": 0.1, "As7": 0.07, "O107": 0.06}}], "included_correction_for_periodic_images_eV": -0.01, "near_atoms_angstrom": {"H218": [0.0, 0.0, 0.0], "O107": [-0.68, 0.72, 0.12], "O180": [1.05, -1.02, -0.66], "O186": [-1.72, -1.36, -1.33], "O215": [1.88, 1.75, -0.34], "O197": [-0.32, 0.45, -2.54], "Hf187": [0.18, 2.6, 0.12], "Hf149": [-2.1, 0.69, -1.45], "Ga8": [-1.07, 0.36, 2.68], "Hf117": [0.03, -1.62, -2.49], "Hf205": [2.67, -0.1, -1.53], "Hf127": [1.67, -2.86, 0.13], "O146": [-1.81, 2.77, -0.8], "O144": [0.4, -3.36, -1.47], "As9": [-2.44, -1.69, 2.32], "O132": [-3.69, 1.01, -0.31], "O193": [1.89, -1.23, -3.19], "As7": [-2.62, 2.39, 2.5], "As20": [0.3, 0.23, 4.75]}}, "change of HSE06's formation energy in a cell of twice the area, eV": 0.0, "higher_forms_without_the_electronic_search": {"HSE06": [{"eV_higher": 0.32, "net_spin_moment_mu_B": 1, "new_bonds_angstrom": {"Ga8–H218": 1.68, "As20–H218": 1.87}, "broken_bonds_angstrom": {"Ga8–As20": 3.42}}], "r²SCAN": [{"eV_higher": 0.2, "net_spin_moment_mu_B": 1, "new_bonds_angstrom": {"Ga8–H218": 1.67, "As20–H218": 1.88}, "broken_bonds_angstrom": {"Ga8–As20": 3.42}}, {"eV_higher": 0.3, "net_spin_moment_mu_B": 1, "new_bonds_angstrom": {"Hf127–H218": 1.95}}, {"eV_higher": 0.41, "net_spin_moment_mu_B": 1, "new_bonds_angstrom": {"As7–Hf187": 3.35, "O215–H218": 0.97}, "broken_bonds_angstrom": {"Hf205–O215": 3.14}}]}}, {"charge": "−1", "formation_energy_eV": {"HSE06": 1.19, "HISS": 1.37, "r²SCAN": 0.9}, "in_HSE06": {"net_spin_moment_mu_B": 0, "atoms": [{"atom": "H218", "bonds_angstrom": {"Ga8": 1.837, "Hf187": 2.015}, "bond_angles_degrees": [108.1], "iao_charge": -0.23}], "new_bonds_angstrom": {"Ga8–H218": 1.84, "Hf187–H218": 2.02}, "largest_move_of_a_host_atom_angstrom": {"within 5 Å": 0.37, "beyond": 0.12}, "included_correction_for_periodic_images_eV": 0.05, "near_atoms_angstrom": {"O107": [-0.88, 0.74, 0.32], "O180": [1.08, -1.08, -0.66], "Hf187": [0.14, 2.46, 0.21], "O197": [-0.33, 0.45, -2.46], "Hf149": [-2.07, 0.66, -1.31], "O215": [1.88, 1.69, -0.33], "O186": [-1.74, -1.4, -1.3], "Ga8": [-1.12, 0.57, 2.35], "H218": [0.24, 1.78, 2.11], "Hf117": [0.04, -1.62, -2.41], "Hf205": [2.64, -0.1, -1.51], "Hf127": [1.68, -2.88, 0.13], "O146": [-1.85, 2.8, -0.79], "As9": [-2.39, -1.65, 2.26], "O144": [0.39, -3.4, -1.47], "O132": [-3.74, 1.01, -0.28], "O193": [1.87, -1.23, -3.18]}}, "change of HSE06's formation energy in a cell of twice the area, eV": 0.02, "higher_forms_without_the_electronic_search": {"r²SCAN": [{"eV_higher": 0.11, "net_spin_moment_mu_B": 0, "new_bonds_angstrom": {"Ga10–H218": 1.79, "Hf127–H218": 2.02}}, {"eV_higher": 0.35, "net_spin_moment_mu_B": 0, "new_bonds_angstrom": {"Ga8–H218": 1.71, "Hf127–H218": 2.22}, "broken_bonds_angstrom": {"As7–Ga8": 3.13}}, {"eV_higher": 0.67, "net_spin_moment_mu_B": 0, "new_bonds_angstrom": {"Hf149–H218": 1.9, "Hf187–H218": 1.94}, "broken_bonds_angstrom": {"O107–Hf149": 4.06}}, {"eV_higher": 0.8, "net_spin_moment_mu_B": 0, "new_bonds_angstrom": {"Ga8–H218": 1.68, "Hf149–H218": 1.96, "Hf187–O194": 2.6}, "broken_bonds_angstrom": {"Ga8–O107": 2.67, "O123–Hf149": 3.49, "Hf149–O203": 3.43}}, {"eV_higher": 1.22, "net_spin_moment_mu_B": 0, "new_bonds_angstrom": {"O107–H218": 1.0}, "broken_bonds_angstrom": {"Ga8–O107": 2.55}}, {"eV_higher": 1.55, "net_spin_moment_mu_B": 0, "new_bonds_angstrom": {"Hf127–H218": 1.96, "Hf205–H218": 2.17}}]}}], "agreement_of_the_functionals": {"formation_energies_of_one_sign": "3 of 3"}, "run_times": ["r²SCAN relaxation in our DFT code, 25 runs (217 to 218 atoms): 143 to 1,081 s each on 16 vCPUs (AMD EPYC, Intel Xeon, Intel Xeon 6975P-C).", "search of the defect's forms with the learned potential PET-MAD, 2 runs (218 atoms): 347 to 402 s each on 16 vCPUs (AMD EPYC).", "r²SCAN single point with a search for lower states in our DFT code, 4 runs (217 to 218 atoms): 280 to 696 s each on 32 vCPUs (AMD EPYC, Intel Xeon).", "r²SCAN rough single points on the proposed forms in our DFT code, 6 runs (218 atoms): 195 to 729 s each on 16 vCPUs (AMD EPYC, AMD EPYC 9755, Intel Xeon, Intel Xeon 6975P-C).", "r²SCAN relaxation in our DFT code, 7 runs (218 atoms): 184 to 1,024 s each on 32 vCPUs (AMD EPYC, AMD EPYC 9755, Intel Xeon).", "relaxations with a learned potential, and not DFT, 6 runs (218 atoms): 6 to 17 s each on one shared H100.", "HSE06 relaxation in our DFT code, 6 runs (217 to 218 atoms): 416 to 1,321 s each on 32 vCPUs (AMD EPYC, Intel Xeon).", "HSE06 single point with a search for lower states in our DFT code, 5 runs (217 to 218 atoms): 68 to 85 s each on one H100.", "HISS single point with a search for lower states in our DFT code, 3 runs (218 atoms): 95 to 118 s each on one H100.", "HISS single point with a search for lower states in our DFT code (217 atoms): 97 s on one H200.", "TASK single point with a search for lower states in our DFT code, 3 runs (218 atoms): 20 to 22 s each on one H100.", "TASK single point with a search for lower states in our DFT code (217 atoms): 24 s on one H200.", "r²SCAN relaxation in our DFT code (217 atoms): 14 s on one H100.", "HSE06 relaxation in our DFT code (434 atoms): 2,775 s on 60 vCPUs (AMD EPYC).", "HSE06 relaxation in our DFT code, 3 runs (435 atoms): 74 to 173 s each on one H100."]}